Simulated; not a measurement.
{"formula": "Y3Ga", "space_group": "Immm", "property": "magnetic ground state among collinear orders", "method": {"name": "r²SCAN", "program": "dft", "known_error": "On metals with no moment on V to Ni or in an f shell in our tests, it told rightly whether a magnet has a net moment or is an antiferromagnet in 4 of 7, gave moments to 7 of 18 that have no magnetic order, and made weak magnets' moments several times too large. Its competing phases and elements may have used any of our builds. Put on one zero, their energies agreed within 0.13 meV per atom in nine of ten, but about one magnetic run in fifty ended in another state."}, "structure": {"cell": {"a": 3.75, "b": 5.214, "c": 11.399}, "sites": [["Y", "2a", 0, 0, 0], ["Y", "4j", 0.5, 0, 0.2911], ["Ga", "2c", 0.5, 0.5, 0]], "relaxed_in": "r²SCAN", "starting_structure": "a calculated one from the Alexandria database"}, "values": {"magnetic_order": "none", "kind_of_order_is_decided_in_this_method": true, "net_moment_μB_per_formula_unit": 0.0}, "ground_state": {"method": "r²SCAN", "program": "dft", "energy_above_hull_meV_per_atom": 77}, "notes_on_the_results": {"notes": ["No lower state came from starting with parallel or opposed spins."]}}